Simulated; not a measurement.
{"formula": "Ba2BiF8", "space_group": "Imm2", "property": "electric field gradients and quadrupole couplings", "method": {"name": "r²SCAN", "program": "dft", "known_error": "In our tests on 74 crystals, none a known magnet or with a U, 83 quadrupole couplings lay typically 10% from the measured ones, but small ones can be far off, and in four salts with nearly degenerate d orbitals Fe's Mössbauer splittings were mostly 1.6 to 3 times too large."}, "notes": ["The gradients are for atoms at rest. Vzz is the tensor's principal value of largest size. A coupling is the size of eQVzz/h, for the isotope's tabulated quadrupole moment Q (Stone, IAEA, INDC(NDS)-0833, 2021, and for Bi arXiv:2503.19488). A site's number counts its element's sites in the structure's order. The gradients are calculated with harder PAW data than usual, which can change the gradients at elements other than Bi by about a tenth.", "Spin–orbit coupling is left out, which can move the gradients at and beside Bi. In our tests it moved some heavy elements' by next to nothing, and Bi's in Bi₂Se₃ by over half.", "The gradients are those of the magnetic state, whose order, uneven filling of the orbitals or slight distortion can give a site a gradient or an asymmetry that the structure's symmetry forbids. Where it makes a site's atoms differ, the largest is given. An NQR line leaves out the hyperfine field of that order, which would split it.", "The remaining notes are on the crystal's structure and ground state.", "r²SCAN can choose the wrong magnetic order, or give one to a crystal that really has none."], "caution": "The crystal's structure or ground state is in some doubt; see the notes after the results.", "values": {"sites": {"Ba": {"Vzz_1e21_V_per_m2": -4.44, "asymmetry": 0.52, "isotope": "137Ba", "quadrupole_coupling_size_MHz": 25.4, "highest_NQR_line_MHz": 13.2}, "Bi": {"Vzz_1e21_V_per_m2": -15.2, "asymmetry": 0.69, "Vzz_axis": "along a", "isotope": "209Bi", "quadrupole_coupling_size_MHz": 155, "highest_NQR_line_MHz": 24.9}, "F1": {"Vzz_1e21_V_per_m2": 11.0, "asymmetry": 0.09}, "F2": {"Vzz_1e21_V_per_m2": -1.5, "asymmetry": 0.31}, "F3": {"Vzz_1e21_V_per_m2": 11.5, "asymmetry": 0.06}}}, "structure": {"cell": {"a": 5.611, "b": 13.117, "c": 4.569}, "sites": [["Ba", "4d", 0, 0.3181, 0], ["Bi", "2a", 0, 0, 0.1258], ["F", "4c", 0.2411, 0, 0.4866], ["F", "4d", 0, 0.2041, 0.4823], ["F", "8e", 0.246, 0.1196, 0.9986]], "relaxed_in": "r²SCAN", "starting_structure": "a calculated one from the Alexandria database"}, "ground_state": {"method": "r²SCAN", "program": "dft", "energy_above_hull_meV_per_atom": 53, "magnetic_order": "ferromagnetic", "kind_of_order_is_decided_in_this_method": false}, "notes_on_the_results": {"notes": ["By Löwdin's projections, Bi's p orbital along the axis of Vzz holds 0.45 electrons, and the two across it 0.43 each on average. These counts move charge from anions to cations, so they compare only between sites with like neighbours, and to about 0.03 electron. In our tests an imbalance of under 0.2 electron followed the gradient poorly.", "The remaining notes are on the crystal's structure and ground state.", "The magnetic order is undecided, since no order with opposed spins was tried.", "In r²SCAN, a gap as narrow as this crystal's is often half the real one, or less.", "By the formula's charges, its Bi has a partly filled s shell, so in the real crystal those ions may split into two valences, and have no moments. In our tests the lowest forms of BaBiO₃, SrBiO₃ and BiO₂ had two Bi sites and no moments."]}, "run_times": {"this_property": ["r²SCAN single point with electric field gradients (11 atoms, 240 k-points, spin-polarised, 800 eV cutoff): 1.9 min on 4 vCPUs (AMD EPYC).", "r²SCAN single point (11 atoms, 240 k-points, spin-polarised): 59 s on 4 vCPUs (AMD EPYC).", "Together these used 11 vCPU-minutes."]}}